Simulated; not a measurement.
{"formula": "CaHfS3", "space_group": "Pnma", "property": "band gap", "method": {"name": "HSE06, without phonons or spin–orbit coupling, but for the values that name the coupling", "program": "dft", "known_error": "In our tests on 150 semiconductors to which it gave 1 to 4 eV, HSE06 missed the measured gap by 0.3 eV on average, and was up to about 1 eV too narrow in ionic ones."}, "notes": ["The change that spin–orbit coupling makes to the gap is from HSE06 made self-consistent with it.", "In our tests on 16 gaps under 4 eV, HSE06 with the coupling was 0.2 eV narrower than measured on average, and it can be 1 eV narrower in an ionic crystal."], "structure": {"cell": {"a": 6.999, "b": 9.562, "c": 6.533}, "sites": [["Ca", "4c", 0.0908, 0.25, 0.4681], ["Hf", "4a", 0, 0, 0], ["S", "4c", 0.4672, 0.25, 0.622], ["S", "8d", 0.1911, 0.5616, 0.6841]], "relaxed_in": "r²SCAN", "starting_structure": "a calculated one from the Materials Project"}, "values": {"band_gap_eV": 2.34, "gap_type": "direct", "valence_top_at": "Γ", "conduction_bottom_at": "Γ", "least_direct_gap_eV": 2.34, "band_gap_with_spin_orbit_eV": 2.28, "least_direct_gap_with_spin_orbit_eV": 2.28}, "ground_state": {"method": "r²SCAN", "program": "dft", "energy_above_hull_meV_per_atom": 30, "band_gap_eV": 1.83, "band_gap_with_spin_orbit_eV": 1.77, "magnetic_order": "none"}, "run_times": {"this_property": ["HSE06 single point with band energies (20 atoms, 24 k-points, bands at 4 k-points): 38 s on 16 vCPUs (AMD EPYC).", "HSE06 single point (20 atoms, 8 k-points): 21 s on 16 vCPUs (AMD EPYC).", "HSE06+SOC single point (20 atoms, 8 k-points): 60 s on 16 vCPUs (AMD EPYC).", "Together these used 32 vCPU-minutes."]}}